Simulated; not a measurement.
{"formula": "Y6InAs2Te3", "space_group": "C2/m", "property": "optical response and colour of a metal", "method": {"name": "r²SCAN+rVV10", "program": "dft", "known_error": "In our tests on 21 metals, its reflectance near 633 nm missed the measured one by 4 percentage points in the median, but by 19 to 28 in copper, TiN and AuAl₂, and in an earlier test by 38 in VN."}, "notes": ["The spectrum is that of independent particles, without local fields or spin–orbit coupling. The free electrons' damping isn't calculated, but taken as 0.1 eV. The transitions between bands are smeared by 0.1 eV, and their lifetimes, which would smooth peaks and dips, are left out.", "A reflectance is a flat surface's at normal incidence, and the colour is that of its mirror reflection in daylight. They and ε are means over polarisations. The film is free-standing and has that mean ε, and the sunlight is AM1.5G. The sphere is far smaller than the wavelength, and a value for a range is a mean over photon energy. The dip is the lowest clear local minimum from 390 to 750 nm, and its place is only rough.", "The lowest plasmon is taken as the first energy at which ε₁ rises through zero with an ε₂ under 2, or under 5 if that zero is sharp. The strongest peak of energy loss can lie far higher. Over 8 eV ε₁ often grazes zero, so the plasmon can be many eV wide, and another zero could have counted. Its energy hasn't been tested against measurement."], "structure": {"cell": {"a": 18.735, "b": 4.201, "c": 8.692, "beta": 104.13}, "sites": [["Y", "4i", 0.1646, 0, 0.1041], ["Y", "4i", 0.174, 0, 0.5671], ["Y", "4i", 0.4929, 0, 0.7515], ["In", "2a", 0, 0, 0], ["As", "4i", 0.3317, 0, 0.6625], ["Te", "2c", 0, 0, 0.5], ["Te", "4i", 0.3335, 0, 0.1686]], "relaxed_in": "r²SCAN+rVV10", "starting_structure": "a calculated one from the Alexandria database"}, "values": {"unscreened_plasma_energy_of_free_electrons_eV": 2.8, "least_unscreened_plasma_energy_over_polarisations_eV": 2.39, "polarisation_of_plasmon_and_onset": "in the direction in which the crystal conducts best", "lowest_plasmon_eV": 15.57, "interband_onset_eV": null, "reflectance_percent": {"450 nm": 31, "550 nm": 28, "633 nm": 29, "650 nm": 29}, "permittivity_at_633_nm": {"ε1": 3.7, "ε2": 6.7}, "dip_in_reflectance": {"wavelength_nm": 580, "reflectance_percent": 28}, "interband_ε2": {"0.5 eV": 24, "0.75 eV": 14, "1 eV": 14, "1.25 eV": 13, "1.5 eV": 10, "2 eV": 6.4, "3 eV": 8.2, "5 eV": 9.0}, "colour_CIELAB": {"L*": 60, "a*": 2, "b*": -4, "C*": 4}, "sunlight_absorbed_by_an_opaque_piece_percent": 61, "daylight_through_a_10_nm_film_percent": 52, "width_of_hyperbolic_range_eV": 0.0, "absorption_of_a_small_sphere_in_water_um2_per_um3": {"400 to 700 nm": 14, "700 to 1350 nm": 11}, "mean_interband_ε2_from_800_to_2500_nm": 14}, "ground_state": {"method": "r²SCAN+rVV10", "program": "dft", "energy_above_hull_meV_per_atom": 48, "magnetic_order": "none"}, "notes_on_the_results": {"notes": ["The free electrons' plasma energy is 2.80 eV (3.0 at 37° from a, 2.9 along b and 2.4 at 23° from c). The plasmon is given for light polarised in the direction in which the crystal conducts best. That polarisation's ε₁ first rises through zero at 0.88 eV, but with an ε₂ of 14 that is too damped to count as a plasmon. The lowest zero that is sharp, or has little loss, is the plasmon at 15.57 eV.", "Up to 8 eV, the mean ε₂ of the transitions between bands has a local peak of 9.4 at 4.7 eV. For light polarised in the direction in which the crystal conducts best, the ε₂ of the transitions between bands is already over 1 at 0.3 eV, the lowest energy that is looked at, so no onset is given. A clear window, in which it stays under 1 just above the plasmon, is looked for only where the plasmon lies under 5 eV.", "At 633 nm, depending on the polarisation, the reflectance runs from 25 to 32%, a contrast of 7 points.", "Between 0.5 and 5 eV, a small sphere of it in water absorbs with its most prominent peak at 1.76 eV, where its cross-section for each volume is 16 μm² per μm³ and ε is 1.2 + 6.1i for the polarisation that absorbs most. By 5 eV that cross-section has risen further, to 44. The sphere's plasmon needs ε₁ near −3.5 and a small ε₂.", "From 0.65 eV to 1.64 eV, ε₁ is negative for one polarisation and positive for another, and that is the widest of several such stretches. But to count as hyperbolic it has to be larger in size than ε₂ in both, and no such range is 0.05 eV wide. Within that stretch it comes nearest at 0.83 eV, where ε is −6.8 + 16i along b and 5.9 + 14i at 25° from c."]}, "run_times": {"this_property": ["r²SCAN+rVV10 single point with independent-particle optics (12 atoms, 200 k-points, 100-point k-mesh for the optics, 201 bands, k·p interpolation between the k-points): 61 s on 16 vCPUs (AMD EPYC)."]}}